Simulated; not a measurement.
{"formula": "AlRh2O6", "space_group": "P4_2/mnm", "property": "Bader charges", "method": {"name": "r²SCAN, with Bader's analysis of the density", "program": "our DFT code", "known_error": "In our tests on over 100 crystals, our DFT code's and VASP's mean charges of an element differed by 0.01 e in the median, and by about 0.3 e at most, in perchlorates, where our DFT code's match a calculation with all the electrons."}, "notes": ["A Bader charge is not an oxidation state: in a salt it's usually smaller, and in an alloy it also counts how the atoms share the space.", "Our own script averages the atoms' charges, and gives any maximum of the density on a bond between two like atoms of a non-metal or metalloid to those atoms.", "Electrons between the atoms, as in an electride, count as an atom's unless the density has a maximum there.", "The remaining notes are on the crystal's structure and ground state.", "Without a U, r²SCAN can turn an insulating oxide or halide with moments into a metal.", "r²SCAN can give a metal moments that are too large, or that the real one lacks, and can choose the wrong order."], "values": {"mean_charges_e": {"Al": 2.59, "Rh": 1.78, "O": -1.03}, "mean_basin_volumes_Å3": {"Al": 3.2, "Rh": 10.3, "O": 10.8}}, "structure": {"cell": {"a": 4.442, "c": 9}, "sites": [["Al", "2a", 0, 0, 0], ["Rh", "4e", 0, 0, 0.3318], ["O", "4f", 0.3001, 0.3001, 0], ["O", "8j", 0.3068, 0.3068, 0.3387]], "relaxed_in": "r²SCAN", "starting_structure": "a calculated one from the Alexandria database"}, "ground_state": {"method": "r²SCAN", "program": "our DFT code", "energy_above_hull_meV_per_atom": 41, "magnetic_order": "antiferromagnetic"}, "run_times": {"this_property": ["Our DFT code, r²SCAN single point with Bader charges (36 atoms, 256 k-points, spin-polarised): 71 s on 16 vCPUs (AMD EPYC)."]}}